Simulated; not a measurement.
{"formula": "GdLuO3", "space_group": "Pnma", "property": "magnetic ordering temperature, exchange couplings and magnons", "method": {"name": "r²SCAN fit to collinear orders' energies, with a classical Monte Carlo", "program": "The DFT code and UppASD 6.0.2", "known_error": "Our tests had too few crystals with such spins to give its error."}, "notes": ["The couplings are from the energies of collinear orders, with the relaxed crystal held. 20 runs were made, in cells of up to 40 atoms. The k-meshes have 16 to 36 points.", "The magnons are from linear spin-wave theory without anisotropy.", "The Curie–Weiss temperature is much rougher than an ordering temperature, and can have the wrong sign where couplings compete.", "A coupling's neighbours are the number of such pairs that an atom of its first site has, on average.", "With the same couplings, quantum spins S would have mean-field and Curie–Weiss temperatures (S + 1)/S times as large as these classical ones.", "The model leaves out the spins' dipolar energy, which matters where they order at a few kelvin.", "The remaining notes are on the crystal's structure and ground state.", "The gap in r²SCAN is typically 20 to 30% too narrow, by our tests.", "r²SCAN can choose the wrong magnetic order, or give one to a crystal that really has none."], "caution": "The crystal's structure or ground state is in some doubt; see the notes after the results.", "structure": {"cell": {"a": 5.905, "b": 8.263, "c": 5.632}, "sites": [["Gd", "4c", 0.0563, 0.25, 0.4805], ["Lu", "4a", 0, 0, 0], ["O", "4c", 0.4319, 0.25, 0.6406], ["O", "8d", 0.191, 0.5742, 0.6874]], "relaxed_in": "r²SCAN", "starting_structure": "a calculated one from the Materials Project"}, "values": {"neel_temperature_K": 3.9, "mean_field_temperature_K": 5.3, "curie_weiss_temperature_K": -4.7, "model_keeps_the_order": true, "magnon_bandwidth_meV": 0.41, "fastest_magnon_speed_km_per_s": 0.15, "mean_spins_with_what_they_induce_μB": {"Gd": 7.0}, "chief_couplings": [{"pair": "Gd–Gd", "distance_Å": 3.93, "neighbours": 2, "spins": "opposed", "J_meV": -0.24}, {"pair": "Gd–Gd", "distance_Å": 4.19, "neighbours": 2, "spins": "opposed", "J_meV": -0.19}, {"pair": "Gd–Gd", "distance_Å": 4.23, "neighbours": 2, "spins": "opposed", "J_meV": -0.2}, {"pair": "Gd–Gd", "distance_Å": 5.5, "neighbours": 4, "spins": "parallel", "J_meV": 0.0}, {"pair": "Gd–Gd", "distance_Å": 5.63, "neighbours": 2, "spins": "parallel", "J_meV": 0.01}, {"pair": "Gd–Gd", "distance_Å": 5.91, "neighbours": 2, "spins": "parallel", "J_meV": 0.01}, {"pair": "Gd–Gd", "distance_Å": 6.17, "neighbours": 4, "spins": "parallel", "J_meV": 0.01}, {"pair": "Gd–Gd", "distance_Å": 6.68, "neighbours": 2, "spins": "opposed", "J_meV": -0.01}]}, "ground_state": {"method": "r²SCAN", "program": "dft", "energy_above_hull_meV_per_atom": 46, "magnetic_order": "antiferromagnetic"}, "notes_on_the_results": {"notes": ["They are fitted to E = −Σ J e·e over pairs of unit vectors, so a positive J favours parallel spins. There are 9 couplings, out to 6.8 Å, which take in those of longer bonds. Of the couplings, 1 is too small to tell from none, and taken as none. The fit misses the energies by 0.00 meV per spin, where those energies span 1.3 meV per spin.", "All of one atom's couplings add up to: Gd +1.37 meV. In such a sum each counts as positive where it favours this order. In the model, parallel spins lie 1.3 meV per spin above this order, with the structure held.", "In the model this order is stable against every small turn, so no spiral, canting or other order lies lower.", "The remaining notes are on the crystal's structure and ground state.", "Another structure of this formula, one built by analogy with a form of GdErO₃, in space group C2, lies 35 meV per atom below the crystal."]}, "run_times": {"this_property": ["r²SCAN single point, 11 runs (spin-polarised): from 26 s (20 atoms, 36 k-points) to 67 s (40 atoms, 16 k-points) on 4 vCPUs, summing to 8.3 min.", "r²SCAN single point, 9 runs (40 atoms, spin-polarised): from 13 s (16 k-points) to 22 s (18 k-points) on 16 vCPUs (AMD EPYC), summing to 2.3 min.", "UppASD, classical Heisenberg Monte Carlo temperature scan with the model's ground state and spin waves (4 spins and 40 couplings per cell, supercells of some thousands of spins): 18 s on 16 vCPUs (AMD EPYC).", "Together these used 75 vCPU-minutes."]}}